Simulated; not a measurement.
{"formula": "AgCrIrO6", "space_group": "P-31c", "property": "Mössbauer parameters", "of": {"nucleus": "193Ir"}, "method": {"name": "r²SCAN", "program": "dft", "known_error": "These runs use the DFT code's usual PAW data, as the ground state did."}, "notes": ["The hyperfine field rests on the calculated magnetic order, leaves out its orbital and dipolar parts, which can be as large, and isn't given as a value. It has hardly been tested at this nucleus, and may be several times off.", "Spin–orbit coupling is left out, which can move the gradients at and beside Ir. In our tests it moved some heavy elements' by next to nothing, and Bi's in Bi₂Se₃ by over half.", "The gradients are those of the magnetic state, whose order, uneven filling of the orbitals or slight distortion can give a site a gradient or an asymmetry that the structure's symmetry forbids.", "The gradient at Ir depends on how its open d shell is filled, which spin–orbit coupling, left out here, can change. In our tests on four salts of Fe with nearly degenerate d orbitals, the splittings were mostly 1.6 to 3 times too large.", "The remaining notes are on the crystal's structure and ground state.", "Without a U, r²SCAN can turn an insulating oxide or halide with moments into a metal.", "The magnetic orders were compared without spin–orbit coupling, which is strong on Ir, and can change which is lowest.", "r²SCAN can give a metal moments that are too large, or that the real one lacks, and can choose the wrong order."], "caution": "The crystal's structure or ground state is in some doubt; see the notes after the results.", "structure": {"cell": {"a": 5.069, "c": 9.203}, "sites": [["Ag", "2b", 0, 0, 0], ["Cr", "2c", "1/3", "2/3", 0.25], ["Ir", "2d", "2/3", "1/3", 0.25], ["O", "12i", -0.0052, 0.3726, 0.6375]], "relaxed_in": "r²SCAN", "starting_structure": "a calculated one from the Alexandria database"}, "values": {"sites": {"Ir": {"isomer_shift_mm_per_s": 0.63, "quadrupole_splitting_mm_per_s": 0.62, "Vzz_1e21_V_per_m2": 3.65, "asymmetry": 0.78, "Vzz_axis": "at 76° to its shortest bond (to O)", "contact_hyperfine_field_T": null}}}, "ground_state": {"method": "r²SCAN", "program": "dft", "energy_above_hull_meV_per_atom": 131, "magnetic_order": "antiferromagnetic"}, "notes_on_the_results": {"notes": ["The parameters are for atoms at rest. Velocities are for the γ ray of 73 keV. The splitting has the sign of eQVzz, for the ground level's tabulated quadrupole moment Q of +751 mb (Stone, IAEA, INDC(NDS)-0833, 2021).", "At Ir the calculation gives a contact hyperfine field of size 47.4 T.", "By Löwdin's projections in the DFT code, Ir's d orbitals hold 6.66 electrons, and dxy + dx²−y² − (dxz + dyz)/2 − dz² is −0.05, with z along the axis of Vzz. These counts move charge from anions to cations, so they compare only between sites with like neighbours, and to about 0.03 electron. A positive imbalance makes Vzz more positive, but uneven p orbitals, which aren't counted, often outweigh it.", "The isomer shift is against Ir metal, from the density at the nucleus by a straight line that is fitted to the measured shifts of 7 sites. So few sites make the known error itself unsure, and five of them are complex ions, which we calculated in salts of our own choice.", "The remaining notes are on the crystal's structure and ground state.", "In its magnetic order, a distortion strains the crystal by up to 1.8% and shifts atoms by up to 0.06 Å, which is averaged out in the structure that is given."]}, "run_times": {"this_property": ["r²SCAN single point with electric field gradients (36 atoms, 250 k-points, spin-polarised): 3.7 min on 16 vCPUs (Intel Xeon).", "r²SCAN single point with electric field gradients on a coarser k-mesh as a check (36 atoms, 128 k-points, spin-polarised): 3.2 min on 16 vCPUs (Intel Xeon).", "r²SCAN single point (36 atoms, 224 k-points, spin-polarised): 96 s on 16 vCPUs (AMD EPYC).", "Together these used 2.3 vCPU-hours."]}}